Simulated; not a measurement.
{"formula": "KMgPO4·H2O", "space_group": "Pmn2_1", "property": "dielectric response", "method": {"name": "r²SCAN perturbation theory, at 0 K", "program": "dft", "known_error": "In our tests against measurements, in r²SCAN, electronic permittivities of main-group and closed-shell compounds were typically 4% too high (65 crystals), but no tested crystal was molecular or hydrogen-bonded."}, "notes": ["Harmonic stretches of bonds to H lie several per cent above the real ones.", "The indices and the reflectance, at normal incidence, hold well below the gap and above the vibrations, and the polarisability is by Clausius and Mossotti's relation. A single permittivity is a mean over directions, and the single index and the reflectance follow from the mean electronic permittivity. The principal indices are listed lowest first, and the birefringence is their spread.", "Tensors have x along a and y in the plane of a and b, and a Born tensor is that of the atom at its site's listed position, with a row for each direction of the field. An element's sites are numbered in the structure's order.", "The listed frequencies are harmonic, at Γ and transverse, with each degenerate set given once. Stability away from Γ wasn't calculated.", "The remaining notes are on the crystal's structure and ground state.", "The gap in r²SCAN is typically 20 to 30% too narrow, by our tests."], "caution": "Some of these results are doubtful; see the notes after them.", "structure": {"cell": {"a": 5.575, "b": 8.227, "c": 4.753}, "sites": [["K", "2a", 0, 0.0414, 0], ["Mg", "2a", 0, 0.4831, 0.1261], ["H", "4b", 0.1394, 0.3017, 0.5499], ["P", "2a", 0, 0.7105, 0.5575], ["O", "2a", 0, 0.2887, 0.4278], ["O", "2a", 0, 0.6798, 0.8748], ["O", "2a", 0, 0.8915, 0.4952], ["O", "4b", 0.2204, 0.6239, 0.4174]], "relaxed_in": "r²SCAN", "starting_structure": "a measured one from the Crystallography Open Database"}, "values": {"static_permittivity": null, "electronic_permittivity": 2.43, "ionic_permittivity": null, "refractive_index": 1.56, "principal_refractive_indices": [1.543, 1.563, 1.573], "birefringence": 0.03, "reflectance_below_the_gap": 0.048, "electronic_polarisability_Å3_per_formula_unit": 8.41, "static_permittivity_tensor": null, "electronic_permittivity_tensor": [[2.44, 0, 0], [0, 2.38, 0], [0, 0, 2.47]], "born_charges_e": [{"site": "K", "mean": 1.19, "tensor": [[1.13, 0, 0], [0, 1.28, 0.02], [0, 0.05, 1.16]]}, {"site": "Mg", "mean": 2.06, "tensor": [[2.08, 0, 0], [0, 1.97, 0.12], [0, -0.09, 2.13]]}, {"site": "H", "mean": 0.59, "tensor": [[0.73, 0.06, 0.16], [0.05, 0.39, 0.03], [0.08, 0.06, 0.65]]}, {"site": "P", "mean": 3.21, "tensor": [[3.1, 0, 0], [0, 3.2, -0.01], [0, 0.11, 3.32]]}, {"site": "O1", "mean": -1.09, "tensor": [[-1.25, 0, 0], [0, -0.98, 0.05], [0, 0.05, -1.04]]}, {"site": "O2", "mean": -1.64, "tensor": [[-1.26, 0, 0], [0, -1.28, 0.27], [0, 0.34, -2.36]]}, {"site": "O3", "mean": -1.53, "tensor": [[-1.2, 0, 0], [0, -2.12, 0.19], [0, 0.13, -1.28]]}, {"site": "O4", "mean": -1.69, "tensor": [[-2.02, 0.42, 0.32], [0.36, -1.42, -0.19], [0.28, -0.23, -1.62]]}], "infrared_active_frequencies_cm-1": [84, 101, 109, 118, 119, 140, 170, 177, 187, 197, 199, 228, 241, 248, 255, 266, 282, 321, 343, 353, 356, 422, 445, 461, 469, 553, 564, 565, 623, 642, 828, 830, 850, 929, 933, 935, 1036, 1047, 1102, 1152, 1568, 1576, 3543, 3548, 3575], "permittivity_that_each_adds": null, "other_optical_frequencies_cm-1": [106, 142, 163, 174, 224, 284, 346, 445, 567, 851, 968, 3577], "highest_polar_longitudinal_frequency_cm-1": 3601}, "ground_state": {"method": "r²SCAN", "program": "dft", "energy_above_hull_meV_per_atom": 0, "magnetic_order": "none"}, "notes_on_the_results": {"notes": ["The static permittivity is too unsure to count as a result. It rests on a polar vibration so soft, at 109 cm⁻¹, that a small error in the forces would change it by more than a fifth. As calculated, the static permittivity would be 11.2 along a, 6.44 along b and 6.02 along c, with a mean of 7.87. The polar vibrations' mean frequency, weighted by what each adds and taken over inverse squares, is only roughly 142 cm⁻¹.", "The lowest optical vibration's kinetic energy is 44% K, 39% O and 13% H, and the highest one's 92% H.", "In this method a strain lowers the structure's energy, so it is mechanically unstable, and these values are for it undistorted."]}, "run_times": {"this_property": ["r²SCAN DFPT Γ-point phonons, permittivity and Born charges with their ground state (20 atoms, 48 k-points, further k-points of its own for the field's response): 44 s on 16 vCPUs (AMD EPYC)."]}}